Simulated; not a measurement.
{"title": "Diffusion of Mn through Ni₂Al₃, by Al vacancies", "series": ["Guests in Ni₂Al₃, on the Al site", "Mn in intermetallic compounds, on a host atom's site"], "method": "Plane-wave PAW DFT in our DFT code, in a neutral periodic cell of the ideal crystal, of fixed size, at 0 K, with no zero-point energy or spin–orbit coupling. The learned potential PET-MAD-S 1.6 proposed starting structures, and gives none of the values. r²SCAN relaxed them with quicker settings: a 2×2×2 k-mesh, a smearing of 0.2 eV, coarser grids, larger cores for a host's late metals, and plane waves that fade out around 390 eV. r²SCAN's energies are single points at those structures, on a 6×6×6 mesh (interpolated from a coarser one) with that cutoff at 510 eV and a search for lower electronic and magnetic states, and are extrapolated from a smearing of 0.1 eV to none. PBEsol, RPBE and optB86b-vdW gave single points on the coarse mesh, with spin only where r²SCAN has moments and with those structures stretched to each one's own lattice, and take r²SCAN's correction for the mesh.", "search": "The potential found 25 forms and tried 74 paths between them. r²SCAN then made 22 relaxations, screened the saddles that could matter by single points, and made 13 climbing-image elastic bands, from bent starts. No saddle's vibrations were calculated. The search allows one vacancy, within 5.2 Å of the guest, and at most one host atom on a wrong site, so it leaves out clusters of vacancies. This is diffusion through the perfect lattice, while in a real film grain boundaries are often much faster.", "definitions": "The migration barrier is the highest saddle of the lowest path found on which the guest can travel without end, over the defect's lowest form. The pair has to travel as a whole, so the vacancy must also get round the guest, or leave it and come back. A binding energy is positive where the two attract. The activation energies are the highest saddle over the lone guest on its site, with and without the cost of making the vacancy, and hold at low temperature while few guests are paired. But where a vacancy costs less than the binding energy, most guests on these sites are paired in equilibrium, so the one with equilibrium vacancies counts from the pair, and equals the migration barrier. Clusters aren't allowed for. A guest that prefers another sort of site has to pay that difference too. A removed host atom goes to a reservoir at either of two limits. Each is where the host meets that pure element (face-centred cubic Ni; face-centred cubic Al) or, if that comes first, where the other element's vacancies cost nothing. Each method has its own limits, which are named as in r²SCAN. These are outer bounds, which ignore antisites, the host's other compounds and any that the guest would form. A relaxation volume is by how much the defect would swell the crystal at a fixed shape (which the bulk modulus also assumes), and directions are on the conventional cell's three axes.", "known_errors": "Against measurements, the main method's activation energies with equilibrium vacancies, taken at a pure element's chemical potential or midway between the two and not at these records' narrower limits, were 51% off on average (2.25 eV, and at worst 101% too high, for Mo in MoSi₂) for 10 cases in TiC, ZrC, NbC, NiAl, MoSi₂, TiSi₂, CoSi₂ and TiN, and 9 were too high. That misses our mark for the values. The other functionals erred alike. The cell's size and the search's limits explain a part. The rest, which wasn't tested, is probably that real samples are off stoichiometry, and diffuse by clusters of defects or along boundaries. So diffusion in a real film may be many decades faster. The barrier wasn't checked apart from the other terms. In tests, a final mesh 1.6 times as dense moved 9 barriers by 0.01 eV on average (0.4% of their size, and 0.03 eV at most), and 21 vacancies' formation energies by 0.03 eV on average (1.4% of their size, and 0.13 eV at most). Cells of twice the size moved 14 barriers by 0.09 eV on average (3.0% of their size, and 0.39 eV at most), and 12 vacancies' formation energies by 0.07 eV on average (2.3% of their size, and 0.29 eV at most). VASP in our DFT code's place moved 7 barriers by 0.01 eV on average (0.3% of their size, and 0.02 eV at most), and 4 vacancies' formation energies by 0.01 eV on average (0.3% of their size, and 0.02 eV at most). The search can miss a lower path or form. Of 53 routes that a test searched again, twice as hard and with other potentials, 4 ended with a saddle or a resting form over 0.1 eV lower, and 2 with one that much higher, by up to 23% of the barrier. Binding energies are less sure in proportion. The denser mesh moved 7 of them by 0.03 eV on average (9% of their size, and 0.06 eV at most), and the larger cells moved 10 by 0.04 eV (10%, and 0.14 eV at most).", "doubts": ["Some of these results are doubtful; see the notes after them."], "host": {"name": "Ni₂Al₃", "structure": "Ni₂Al₃ type", "space_group": "P-3m1 (164)", "r²SCAN lattice constants, Å": [4.005, 4.005, 4.869], "r²SCAN bulk modulus, GPa": 145, "supercell": "90 sites, at least 11.96 Å from their images", "formation energy, eV per atom": {"r²SCAN": -0.64, "PBEsol": -0.62, "RPBE": -0.6, "optB86b-vdW": -0.62}, "r²SCAN mean Bader charges, e": {"Ni": -2.75, "Al": 1.83}, "r²SCAN chemical potentials, in eV from the pure elements'": {"Ni-rich": {"Ni": 0.0, "Al": -1.06}, "Al-rich": {"Ni": -1.6, "Al": 0.0}}}, "values": {"migration barrier, eV": {"r²SCAN": 0.72, "PBEsol": 0.71, "RPBE": 0.65, "optB86b-vdW": 0.69}, "vacancy's formation energy, eV": {"against pure Al": {"r²SCAN": 3.22, "PBEsol": 3.15, "RPBE": 2.77, "optB86b-vdW": 2.96}, "Ni-rich": {"r²SCAN": 2.15, "PBEsol": 2.12, "RPBE": 1.78, "optB86b-vdW": 1.93}, "Al-rich": {"r²SCAN": 3.22, "PBEsol": 3.15, "RPBE": 2.77, "optB86b-vdW": 2.96}}, "activation energy with equilibrium vacancies, eV": {"Ni-rich": {"r²SCAN": 2.88, "PBEsol": 2.79, "RPBE": 2.4, "optB86b-vdW": 2.59}, "Al-rich": {"r²SCAN": 3.94, "PBEsol": 3.82, "RPBE": 3.39, "optB86b-vdW": 3.62}}, "binding energy of the lowest pair, eV": {"r²SCAN": 0.0, "PBEsol": 0.04, "RPBE": 0.03, "optB86b-vdW": 0.04}, "activation energy at a fixed concentration of vacancies, eV": {"r²SCAN": 0.73, "PBEsol": 0.67, "RPBE": 0.62, "optB86b-vdW": 0.66}, "the path's highest hop that moves the guest": {"in which": "the guest moves 2.29 Å", "its top over the lowest pair, eV": {"r²SCAN": 0.57, "PBEsol": 0.71, "RPBE": 0.63, "optB86b-vdW": 0.69}}, "directions": "That barrier is for travel within the (0 0 1) plane or any equivalent. A vacancy that goes further than 5.2 Å from the guest wasn't tried, and might open more directions at that barrier.", "migration barrier in all three dimensions (an upper bound), eV": {"r²SCAN": 1.14, "PBEsol": 1.05, "RPBE": 1.02, "optB86b-vdW": 1.02}, "agreement": "r²SCAN, PBEsol, RPBE and optB86b-vdW put the migration barrier from 0.65 to 0.72 eV, a spread of 10% of r²SCAN's value."}, "rates": {"about": "Each is log₁₀ of a rate in s⁻¹, as ν exp(−E/kT) with that functional's energy. ν is 4.5 THz, the frequency in a sine-shaped well of the limiting hop's r²SCAN height, length and mass. That leaves out the entropy and the number of equivalent hops, which can add two or more decades, and an error of 0.1 eV is 0.75 decades at 400 °C.", "one pair's passages over the highest saddle": {"100 °C": {"r²SCAN": 2.9, "PBEsol": 3.1, "RPBE": 3.9, "optB86b-vdW": 3.3}, "400 °C": {"r²SCAN": 7.2, "PBEsol": 7.3, "RPBE": 7.8, "optB86b-vdW": 7.5}, "800 °C": {"r²SCAN": 9.3, "PBEsol": 9.3, "RPBE": 9.6, "optB86b-vdW": 9.4}}}, "the lowest form, in r²SCAN": {"form": "The guest is on a site of Al, 0.01 Å from its centre. Empty site: Al (3.9 Å from the guest).", "guest's nearest atoms' distances, Å": {"Ni": [2.47, 2.48, 2.54, 2.54, 2.54], "Al": [2.69, 2.69, 2.7, 2.86, 2.86, 2.86]}, "guest's Bader charge, e": 0.49, "guest's Bader volume, Å³": 13.4, "guest's moment, μB": 3.79, "relaxation volume, Å³": -3.5, "atoms around the guest (x y z from it, Å)": "Ni 0.03 -0.02 2.47; Ni -0.01 0.00 -2.48; Ni 0.00 -2.32 -1.02; Ni 2.01 1.16 -1.02; Ni -2.02 1.17 -1.01; Al 0.03 -2.27 1.45; Al 1.98 1.11 1.45; Al -1.97 1.14 1.44; Al -2.00 -1.15 -1.70; Al -0.01 2.30 -1.70; Al 1.99 -1.15 -1.71"}, "the highest saddle, in r²SCAN": {"on a hop in which": "an atom of Al moves 2.4 Å", "that atom's nearest atoms' distances, Å": {"Ni": [2.24, 2.24]}, "guest's nearest atoms' distances, Å": {"Ni": [2.47, 2.48, 2.51, 2.55, 2.55], "Al": [2.71, 2.72, 2.73, 2.83, 2.86, 2.87]}, "guest's Bader charge, e": 0.51, "guest's Bader volume, Å³": 13.3, "guest's moment, μB": 3.79, "relaxation volume, Å³": -1.0, "atoms around the guest (x y z from it, Å)": "Ni 0.01 -0.01 2.47; Ni 0.02 -0.02 -2.48; Ni -1.96 1.16 -1.04; Ni 0.01 -2.34 -1.02; Ni 2.04 1.15 -1.02; Al 2.01 1.13 1.43; Al 0.00 -2.31 1.42; Al -2.07 1.09 1.40; Al -1.99 -1.15 -1.65; Al 0.02 2.29 -1.71; Al 2.01 -1.16 -1.68"}, "path": {"about": "Energies here are r²SCAN's with the quicker settings, over form A, which is the lowest with the final ones. These hops can be repeated without end, and each round advances the guest by 2.0 Å along [1 0 0] on average.", "forms": {"A": {"energy, eV": 0.0, "form": "The guest is on a site of Al, 0.01 Å from its centre. Empty site: Al (3.9 Å from the guest)."}, "B": {"energy, eV": -0.05, "form": "The guest is on a site of Al, 0.22 Å from its centre. Empty site: Al (2.5 Å from the guest)."}, "C": {"energy, eV": 0.03, "form": "The guest is on a site of Al, 0.03 Å from its centre. Empty site: Al (4.0 Å from the guest)."}, "D": {"energy, eV": 0.03, "form": "The guest is on a site of Al, 0.01 Å from its centre. Empty site: Al (4.8 Å from the guest)."}}, "hops": [{"from": "B", "to": "C", "in which": "an atom of Al moves 2.44 Å", "top, eV": 0.67}, {"from": "C", "to": "D", "in which": "an atom of Al moves 2.4 Å", "top, eV": 0.68}, {"from": "D", "to": "C", "in which": "an atom of Al moves 2.4 Å", "top, eV": 0.68}, {"from": "C", "to": "B", "in which": "an atom of Al moves 2.44 Å", "top, eV": 0.67}, {"from": "B", "to": "B", "in which": "the guest moves 2.29 Å", "top, eV": 0.51}]}, "notes_on_the_results": {"doubts": ["A host atom's hop limits the path, and atoms can take wrong sites well under its top. Cycles with two host atoms on wrong sites weren't tried, so the barrier is an upper bound."]}, "run_times": ["r²SCAN relaxation of the perfect supercell, in our DFT code (90 atoms): 26 s on 16 vCPUs (AMD EPYC).", "r²SCAN single points at the full cutoff, on the fine mesh with a search for lower electronic states, and on the coarse mesh, in our DFT code, 10 runs (89 to 90 atoms): 21 to 30 s each on one H100.", "single points in PBEsol, RPBE, optB86b-vdW, in our DFT code, 4 runs (89 to 90 atoms): 9 to 94 s each on one H100.", "relaxations of a reference crystal or molecule in each functional, in our DFT code, 8 runs (1 to 5 atoms): 6 to 34 s each on 8 vCPUs (AMD EPYC, Intel Xeon).", "a search for forms and paths with the learned potential PET-MAD-S 1.6, which only proposes structures (89 atoms): 540 s on 8 vCPUs (AMD EPYC).", "a stretch of the search for the lowest path, which is many r²SCAN relaxations and elastic bands, in our DFT code (89 atoms): 316 s on one H100.", "a search for single sites' forms with the learned potential PET-MAD-S 1.6, which only proposes structures, 2 runs (89 to 90 atoms): 169 to 449 s each on 4 vCPUs (AMD EPYC).", "r²SCAN relaxations of one site, in our DFT code, 2 runs (89 to 90 atoms): 158 to 208 s each on 8 vCPUs (AMD EPYC, AMD EPYC 9755)."]}